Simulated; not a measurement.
{"formula": "HfTaMo", "space_group": "Amm2", "property": "Bader charges", "method": {"name": "r²SCAN, with Bader's analysis of the density", "program": "our DFT code", "known_error": "In our tests on over 100 crystals, our DFT code's and VASP's mean charges of an element differed by 0.01 e in the median, and by about 0.3 e at most, in perchlorates, where our DFT code's match a calculation with all the electrons."}, "notes": ["Sites are numbered by element in the order of the structure's list, and are given only where an element's atoms differ by 0.05 e or more.", "A Bader charge is not an oxidation state: in a salt it's usually smaller, and in an alloy it also counts how the atoms share the space.", "Our own script averages the atoms' charges, and gives any maximum of the density on a bond between two like atoms of a non-metal or metalloid to those atoms.", "Electrons between the atoms, as in an electride, count as an atom's unless the density has a maximum there.", "The values leave out spin–orbit coupling."], "values": {"mean_charges_e": {"Hf": 1.3, "Ta": -0.38, "Mo": -0.92}, "charges_of_unlike_sites_e": {"Ta1": -0.35, "Ta2": -0.41, "Mo1": -1.17, "Mo2": -0.82, "Mo3": -0.85}, "mean_basin_volumes_Å3": {"Hf": 15.7, "Ta": 20.1, "Mo": 20.6}}, "structure": {"cell": {"a": 8.884, "b": 5.495, "c": 9.251}, "sites": [["Hf", "4c", 0.1928, 0, 0], ["Hf", "4c", 0.317, 0, 0.3337], ["Ta", "4c", 0.2555, 0, 0.665], ["Ta", "4d", 0, 0.2449, 0.254], ["Mo", "2a", 0, 0, 0.5003], ["Mo", "2b", 0.5, 0, 0.8374], ["Mo", "4e", 0.5, 0.2413, 0.0807]], "relaxed_in": "r²SCAN", "starting_structure": "a calculated one from the Alexandria database"}, "ground_state": {"method": "r²SCAN", "program": "our DFT code", "energy_above_hull_meV_per_atom": 46, "magnetic_order": "none"}, "notes_on_the_results": {"notes": ["The remaining notes are on the crystal's structure and ground state.", "Another structure of this formula, one from Alexandria in space group Imma, lies 32 meV per atom below the crystal."]}, "run_times": {"this_property": ["Our DFT code, r²SCAN single point with Bader charges (12 atoms, 384 k-points): 2.5 min on 4 vCPUs (Intel Xeon)."]}}